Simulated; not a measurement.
{"formula": "Tl5At2Cl3", "space_group": "C2/m", "property": "relaxed structure and formation energy", "method": {"name": "r²SCAN+rVV10", "program": "our DFT code", "known_error": "On compounds with a large volume per atom in our tests, it missed measured formation enthalpies by 0.06 eV per atom and volumes by 1.7% on average."}, "notes": ["A learned potential took the relaxation's first steps, and DFT finished it. No distortion of lower symmetry was looked for, except any that an order of spins or orbitals brings, so the crystal may be unstable against one.", "The values with spin–orbit coupling rest on a further run, with no atom moved. All the others leave it out. In our tests on six compounds, our DFT code and VASP differed by 0.01 eV per atom on average in the coupling's effect on the formation energy.", "The hull is built from a list of measured and predicted phases of these elements, in the same method. Most of those were relaxed by a learned potential and then loosely by DFT, which in a few left the potential's cell as it was.", "A label such as Tl1 counts that element's sites, in the structure's order.", "Our list of phases has no other structure of this formula, so none was compared.", "Nearly all the compounds of At from which the hull is built are copies of like elements' compounds, so a missing competing phase is likelier than usual.", "Spin–orbit coupling, left out unless a result names it, is strong in At. In our r²SCAN tests it raised four astatides' formation energies by 0.2 eV per At atom, lowered KAtF₄'s by as much, and narrowed the astatides' gaps by up to 0.9 eV.", "Astatine has no stable isotope, so this crystal is radioactive.", "Without spin–orbit coupling, the gap in r²SCAN+rVV10 of a halide of Tl or Pb is typically about 10% too narrow.", "With spin–orbit coupling a gap in r²SCAN+rVV10 is usually too narrow, so it needn't be nearer the real one than the gap without."], "values": {"formation_energy_eV_per_atom": -0.923, "energy_above_hull_meV_per_atom": 39, "band_gap_eV": 2.01, "gap_is_direct": true, "least_direct_gap_eV": 2.01, "density_g_per_cm3": 6.96, "volume_Å3_per_atom": 36.96, "magnetic_order": "none", "formation_energy_with_spin_orbit_eV_per_atom": -0.816, "band_gap_with_spin_orbit_eV": 1.45, "least_direct_gap_with_spin_orbit_eV": 1.46, "dimensions_of_bonding": 3, "is_polar": false, "nearest_neighbours_Å": {"Tl–Cl": 3.06, "Tl–At": 3.54}, "neighbours": {"Tl1": "2 Cl at 3.13 Å (180° apart) and 4 At at 3.54 Å [TlCl₂At₄ octahedron, angles 84 to 96°]", "Tl2": "3 Cl (1 at 3.09 and 2 at 3.17 Å) and 3 At (2 at 3.55 and 1 at 3.66 Å) [TlCl₃At₃ octahedron, angles 84 to 101°]", "Tl3": "4 Cl (2 at 3.06, 1 at 3.16 and 1 at 3.17 Å) and 2 At at 3.70 Å [TlCl₄At₂ octahedron, angles 80 to 102°]", "At": "7 Tl at 3.54 to 3.70 Å", "Cl1": "6 Tl at 3.17 Å", "Cl2": "5 Tl at 3.06 to 3.16 Å"}, "lowest_mixture_of_other_formulas": [{"formula": "TlCl", "space_group": "Pm-3m", "share_of_atoms": 0.6, "formation_energy_eV_per_atom": -1.214, "structure_is_from": "the Materials Project"}, {"formula": "TlAt", "space_group": "Cmcm", "share_of_atoms": 0.4, "formation_energy_eV_per_atom": -0.584, "structure_is_by_analogy": true}], "energy_above_that_mixture_meV_per_atom": 39}, "structure": {"cell": {"a": 16.615, "b": 4.758, "c": 11.45, "beta": 125.26}, "sites": [["Tl", "2a", 0, 0, 0], ["Tl", "4i", 0.0864, 0, 0.4214], ["Tl", "4i", 0.2947, 0, 0.195], ["At", "4i", 0.3431, 0, 0.7344], ["Cl", "2d", 0, 0.5, 0.5], ["Cl", "4i", 0.1192, 0, 0.8662]], "relaxed_in": "r²SCAN+rVV10", "before_relaxation": {"source": "a guess, made by putting other elements into another crystal's structure, with its cell estimated from like compounds, by learned potentials and a fit to DFT's volumes", "space_group": "C2/m", "cell": {"a": 16.991, "b": 4.712, "c": 12.088, "beta": 126.25}, "sites": [["Tl", "2a", 0, 0, 0], ["Tl", "4i", 0.0814, 0, 0.413], ["Tl", "4i", 0.2979, 0, 0.1917], ["At", "4i", 0.3361, 0, 0.7313], ["Cl", "2d", 0, 0.5, 0.5], ["Cl", "4i", 0.1183, 0, 0.876]]}}, "notes_on_the_results": {"notes": ["Through its 2 Cl, Tl1 shares corners with 8 Tl (Tl–Cl–Tl 80 to 129°). Through its 3 Cl, Tl2 shares edges with 3 Tl, and corners with 8 Tl (Tl–Cl–Tl 84 to 180°). Through its 4 Cl, Tl3 shares edges with 4 Tl, and corners with 9 Tl (Tl–Cl–Tl 80 to 180°). That count leaves out At.", "The formation energy is relative to hcp Tl, solid At₂ (a calculated form, as the solid has never been made) and Cl₂ molecules.", "The relaxed crystal is itself among the listed phases, one built by analogy with a form of Tl₅I₂Cl₃.", "No moments survive from a start with parallel spins.", "The band gap is direct, at the zone-boundary point k = (0, 0, 0.5). Here k is in the reciprocal axes of the conventional cell."]}, "run_times": {"relaxation_and_ground_state": ["The learned potential PET-MAD, first guess at the structure, which DFT may not use (10 atoms): 11 s on 4 vCPUs (AMD EPYC).", "Our DFT code, r²SCAN+rVV10 single point, 2 runs (10 atoms, 24 k-points): 24 s and 97 s (spin-polarised) on 4 vCPUs (Intel Xeon).", "Our DFT code, r²SCAN+rVV10 relaxation, unconverged (10 atoms, 24 k-points, 30 steps): 3.7 min on 16 vCPUs (Intel Xeon).", "Our DFT code, r²SCAN+rVV10 relaxation, 2 runs (10 atoms, 2 steps): 12 s (120 k-points) and 25 s (30 k-points) on 16 vCPUs.", "Our DFT code, r²SCAN+rVV10 single point with band energies, 2 runs (10 atoms, 30 k-points): 7 s (bands at 65 k-points) and 18 s (bands at 35 k-points) on 16 vCPUs.", "Our DFT code, r²SCAN+rVV10+SOC single point with band energies, 2 runs (10 atoms, 24 k-points): 48 s (bands at 10 k-points) and 8.7 min (with a search for the band edges over many further k-points) on 16 vCPUs (Intel Xeon).", "Together these used 3.9 vCPU-hours."]}}